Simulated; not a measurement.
{"material": "amorphous Si₉₅B₅ oxynitride with 95% N", "nominal_atomic_percent": {"B": 2.14, "N": 54.38, "O": 2.86, "Si": 40.62}, "how_its_cells_were_made": "The learned potential PET-MAD-S 1.6 cooled 6 melts of about 102 atoms (starting temperature 3700 to 4400 K) at 100 to 340 K/ps, with its pressure corrected to DFT's, to 45% of their starting temperature, and then to 300 K in a few ps. VASP, in r²SCAN+rVV10 without spin, then relaxed each glass's atoms and volume at 0 K. Springs kept the hot anions from pairing. So fast a quench leaves more disorder than a real glass has, and the composition may really crystallise or unmix.", "cells": 6, "density": {"method": "The volume that VASP's r²SCAN+rVV10 gave after the learned potential's quench.", "known_error": "It was 4% from the measured density (root mean square) in 45 oxide glasses and dense films.", "g_per_cm3": 2.99}, "thermal_conductivity": {"method": "Calculated by the harmonic theory of Allen and Feldman, in r²SCAN+rVV10 without spin, by our plane-wave PAW DFT code. That relaxed each cell's atoms again at its volume, to 0.003 eV/Å, and found its force constants by perturbation theory, at 500 eV and Γ. They were interpolated to 4×4×4 wavevectors, with the long-ranged forces of the Born charges. A mode's diffusivity sums its couplings to the others by the heat flux, and we gave that sum's delta function a Gaussian's standard deviation of 1.8 to 1.9 meV, which is four spacings of the lower half of the modes. The modes have Bose–Einstein statistics, and the structure is frozen at every temperature. Anharmonicity, the long free paths of sound waves, any electrons' heat and a film's interfaces are left out.", "known_error": "It usually reads low, and it failed its check on films. For about 55 bulk oxide glasses at room temperature, it gave a median 0.8 of the measured value, and 0.65 to 1.1 for eight in ten. About a quarter of those were measured as diffusivities, which we multiplied by our own heat capacities. For 19 oxide and nitride films the median was 0.8 too, but that range was 0.5 to 1.6, and it predicted the changes between one laboratory's films no better than assuming none. In–Zn and In–Ga–Zn oxides read 0.45 to 0.75, and no oxide of Hf or Zr could be checked. Other temperatures are nearly unchecked, and the cold values can be much lower still, as Si₃N₄'s was at 100 K.", "numerical_tests": "In tests on three to fourteen oxide cells each, other k-points, a higher cutoff or HSE06 moved the value at 300 K by under 2%. Twice the atoms moved Al₂O₃'s by 2%, and SiO₂'s by −1 ± 8%. VASP's force constants, with our own sum, agreed within 3% in two cells.", "cautions": ["Some of these results are doubtful; see the notes after them."], "at_300_k_w_per_m_k": 1.45, "its_standard_error_over_the_cells": 0.02, "by_cell_at_300_k_w_per_m_k": {"1": 1.51, "2": 1.42, "3": 1.46, "4": 1.4, "5": 1.48, "6": 1.44}, "thermal_diffusivity_at_300_k_mm2_per_s": 0.707, "by_temperature_w_per_m_k": {"100 K": 0.506, "150 K": 0.839, "200 K": 1.1, "250 K": 1.3, "300 K": 1.45, "400 K": 1.65, "500 K": 1.77, "600 K": 1.85}, "notes_on_the_results": {"cautions": ["In every cell, halving or doubling the Gaussian changes the value at 100 K by 14 to 21%."]}}, "minimum_thermal_conductivity": {"method": "Cahill and Pohl's formula, for comparison, with the speeds of sound from Voigt's averages of VASP's r²SCAN+rVV10 elastic constants. For those a learned potential proposed how the ions follow a strain.", "known_error": "For about 75 oxides and nitrides, the value at 300 K was a median 1.0 times the measured one, and 0.7 to 1.6 for eight in ten. Such cells' Young's moduli average about a fifth under the measured ones, so the speeds are probably a tenth low.", "longitudinal_and_transverse_speeds_km_per_s": [9.94, 5.69], "at_300_k_w_per_m_k": 1.6, "at_high_temperature_w_per_m_k": 2.4}, "thermodynamics": {"method": "Our harmonic sums over the same r²SCAN+rVV10 modes of our DFT code, at constant volume.", "known_error": "They weren't checked against measurements. They leave out anharmonicity, expansion, the glass transition and the configurational entropy.", "heat_capacity_j_per_g_k": {"100 K": 0.157, "150 K": 0.307, "200 K": 0.45, "250 K": 0.578, "300 K": 0.687, "400 K": 0.853, "500 K": 0.964, "600 K": 1.04}, "vibrational_entropy_at_300_k_j_per_k_and_mole_of_atoms": 9.83, "zero_point_energy_mev_per_atom": 113.0}, "vibrations": {"method": "Our sums over the same harmonic r²SCAN+rVV10 modes and Allen–Feldman diffusivities of our DFT code, with the cells pooled. A participation ratio is 1 where all atoms share a mode's energy equally.", "known_error": "They weren't checked against measurements. In four cells of various glasses, VASP's wavenumbers agreed within about 5 cm⁻¹ (root mean square). So small a cell describes the lowest band poorly, and overstates a localised mode's participation ratio.", "columns": ["per cent of the modes", "their mean diffusivity in mm²/s", "per cent of the conductivity at 300 K", "their mean participation ratio at Γ", "per cent of the infrared intensity at Γ, by the Born charges of every cell"], "by_wavenumber_per_cm": {"0 to 100": [0.8, 3.444, 6.7, 0.28, 0.0], "100 to 200": [6.5, 1.123, 18.1, 0.46, 0.4], "200 to 300": [10.8, 0.887, 22.2, 0.5, 0.8], "300 to 400": [13.2, 0.789, 21.5, 0.49, 2.2], "400 to 500": [12.2, 0.625, 13.8, 0.48, 6.0], "500 to 600": [8.5, 0.553, 7.1, 0.47, 5.8], "600 to 700": [9.3, 0.416, 4.8, 0.38, 6.7], "700 to 800": [8.9, 0.228, 2.0, 0.3, 17.3], "800 to 900": [9.1, 0.231, 1.6, 0.25, 22.6], "900 to 1000": [8.6, 0.243, 1.2, 0.24, 20.3], "1000 to 1100": [6.2, 0.274, 0.7, 0.2, 9.2], "1100 to 1200": [3.8, 0.184, 0.2, 0.09, 4.2], "1200 to 1300": [1.4, 0.083, 0.0, 0.05, 2.0], "1300 to 1400": [0.7, 0.073, 0.0, 0.03, 1.9], "1400 to 1500": [0.1, 0.012, 0.0, 0.02, 0.1], "1500 to 1600": [0.1, 0.035, 0.0, 0.02, 0.3], "1600 to 1700": [0.1, 0.04, 0.0, 0.02, 0.4]}}, "dielectric_response": {"method": "Perturbation theory in r²SCAN+rVV10 by our DFT code, on a shifted 2×2×2 mesh, with the ions' part from the harmonic modes at Γ. One soft mode can dominate that part in a cell, so these are medians over every cell.", "known_error": "These weren't themselves checked against measurements. In 356 oxide cells both constants were a median 2% above those of a method in VASP, whose static constant erred by about 25% against measured oxides. That one was 1.6 to 1.8 times too high for five of nine films with much La or Zr, and only 0.4 to 0.6 of the four highest measured constants, those of Nb₂O₅, SrTa₂O₆, LaLuO₃ and a bismuth borate.", "electronic_dielectric_constant": 4.04, "static_dielectric_constant": 8.21, "mean_born_charges_e": {"B": 2.14, "N": -2.44, "O": -2.03, "Si": 3.3}}, "notes_on_the_results": {"remarks": ["1 of the 6 melts showed Bragg peaks at first, and ended amorphous only when cooled again, faster."]}, "run_times": ["r²SCAN+rVV10 relaxation, perturbation theory with a field and Allen–Feldman sums in our DFT code, 6 runs (98 to 103 atoms): 301 to 398 s each on 16 vCPUs (AMD EPYC)."]}